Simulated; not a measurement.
{"formula": "Na3In3SnO8", "space_group": "R-3m", "property": "Mössbauer parameters", "of": {"nucleus": "119Sn"}, "method": {"name": "r²SCAN", "program": "dft", "known_error": "In our tests its isomer shifts missed 27 measured ones by 0.12 mm/s on average, and its splittings were typically a quarter off, and too large for tin(II)."}, "notes": ["The parameters are for atoms at rest. Velocities are for the γ ray of 23.87 keV. The splitting has the sign of eQVzz, for the excited level's tabulated quadrupole moment Q of −132 mb (Stone, IAEA, INDC(NDS)-0833, 2021).", "The isomer shift is against CaSnO₃ or SnO₂, from the density at the nucleus by a straight line that is fitted to the measured shifts of 27 sites. How well it ranks similar crystals hasn't been tested.", "Spin–orbit coupling is left out, which can move the gradients at and beside In and Sn. In our tests it moved some heavy elements' by next to nothing, and Bi's in Bi₂Se₃ by over half.", "The remaining notes are on the crystal's structure and ground state.", "The gap in r²SCAN is typically 20 to 30% too narrow, by our tests."], "values": {"sites": {"Sn": {"isomer_shift_mm_per_s": 0.3, "quadrupole_splitting_mm_per_s": -0.45, "Vzz_1e21_V_per_m2": 5.45, "asymmetry": 0, "Vzz_axis": "along c"}}}, "structure": {"cell": {"a": 6.445, "c": 16.504}, "sites": [["Na", "9d", 0.5, 0, 0.5], ["In", "9e", 0.5, 0, 0], ["Sn", "3a", 0, 0, 0], ["O", "6c", 0, 0, 0.2638], ["O", "18h", 0.1578, 0.8422, 0.0675]], "relaxed_in": "r²SCAN", "starting_structure": "a calculated one from the Alexandria database"}, "ground_state": {"method": "r²SCAN", "program": "dft", "energy_above_hull_meV_per_atom": 21, "magnetic_order": "none"}, "notes_on_the_results": {"notes": ["By Löwdin's projections, Sn's valence shell holds 0.84 s and 1.54 p electrons, of which the p orbital along the axis of Vzz holds 0.52 electrons, and the two across it 0.51 each on average. These counts move charge from anions to cations, so they compare only between sites with like neighbours, and to about 0.03 electron. In our tests an imbalance of under 0.2 electron followed the gradient poorly. In a few test crystals an s electron was worth about +3.6 mm/s of shift, and a p electron −0.4."]}, "run_times": {"this_property": ["r²SCAN single point with electric field gradients (15 atoms, 6×6×6 k-mesh): 21 s on 4 vCPUs (Intel Xeon).", "r²SCAN single point (15 atoms, 6×6×6 k-mesh): 30 s on 4 vCPUs (Intel Xeon).", "Together these used 3.4 vCPU-minutes."]}}